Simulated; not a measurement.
{"material": "amorphous SiO₂/largely crystalline HfO₂ with an oxide layer of 75% Nb and 25% Mg", "family": "dipole layers between amorphous silica and largely crystalline hafnia", "design": {"dopant": "Mg", "codopant": "Nb", "share": 75}, "added_cations_1e14_per_cm2": {"Mg": 1.81, "Nb": 5.44}, "method": "Learned potentials made this structure. NEP89 quenched the two films, and PET-MAD relaxed them, and then, with every mass set to 25 u, melted the middle of the stack at 5000 K, held it at 3200 K for 4.5 ps, cooled it to 1400 K in 9 ps and then to 100 K, and relaxed it. r²SCAN at 500 eV (PAW, Γ point, dipole correction) then relaxed it for up to 12 steps, towards 0.12 eV/Å. Atoms tagged 0 stayed where the potentials put them, and those tagged 2 moved as one body. The undoped stacks' and crystalline oxides' values were calculated beforehand in the DFT code, with the same PAW files. A threshold shift is the vacuum step of a blank, which is the same stack with a layer of HfO₂, less this stack's.", "check_against_measurements": "This method missed its check: for six elements, differences between mean shifts were 0.32 V off, where 0.25 was allowed and predicting no change gives 0.44. That supports a large change's direction, and not its size. The other quantities are unchecked. No measured shift was compared for Nb.", "limits": "There is no silicon channel, gate metal or fixed charge, and the layer was put at the interface by hand. The potentials have no explicit long-range electrostatics. PET-MAD's energies favour large dipoles more than r²SCAN's do, so it probably exaggerates differences between layers. The slab's free faces can set its gap. The melt's height is fixed by an assumed volume for each oxide, which the added thickness mostly repeats.", "note": "This is one small glass. Its step scatters from glass to glass by 0.6 to 1.2 V, depending on the layer, so only the mean of many is a prediction. A state's shares are as the DFT code divides it among the atoms, and another division would give other shares.", "zero_of_the_shifts": "The blank only adds HfO₂ to HfO₂, which should shift nothing, yet its vacuum step lies 0.26 ± 0.05 V from that of the stack with no layer, for an unknown cause. So the zero of these shifts is unsure by about that much, and those from the blank were mostly more negative than the measured ones. This layer's mean shift is negative from the blank and positive from the stack with no layer, so the calculation doesn't show which way it moves a threshold.", "threshold_shift_of_all_cells_V": {"mean": -0.23, "standard_error": 0.07, "cells": 128, "mean_from_the_stack_with_no_layer": 0.035}, "r2SCAN": {"vacuum_step_hafnia_less_silica_eV": -1.234, "slab_gap_eV": 2.836, "highest_filled_state_shares": {"O": 0.95, "Si": 0.0, "Hf": 0.05, "Nb": 0.0, "Mg": 0.0}, "lowest_empty_state_shares": {"O": 0.36, "Si": 0.0, "Hf": 0.04, "Nb": 0.59, "Mg": 0.0}, "threshold_shift_V": -0.411, "largest_force_left_eV_per_angstrom": 0.402, "dopants": {"Mg": {"effective_coordination_number": 3.93, "oxygen_bond_angstrom": 1.981, "share_of_its_oxygens_on_Si": 0.17, "share_of_its_oxygens_on_Hf": 0.17}, "Nb": {"effective_coordination_number": 4.8, "oxygen_bond_angstrom": 1.928, "share_of_its_oxygens_on_Si": 0.08, "share_of_its_oxygens_on_Hf": 0.62}}, "Si_O_Si_bridges": 45, "oxygens_on_one_Si": 6, "O_O_bonds": 0}, "structure_from_the_learned_potentials": {"cell_angstrom": [10.5, 10.5, 29.0], "elements": "O O O O O O Si Si Si O O O Si O Si Si Si Si O O O O O Si O O O Si O O Si O O O Si O O O Si O O Si O O O O O Si Si O Si O O O O O Si O O Si O Si O Si Si Si O O Si O O O O Hf Hf O Hf Hf O O Hf O O O Hf O O O O O O O Hf O Hf O O O O O Hf Hf O O O Hf Hf Hf O Hf O Hf O O O Hf O Hf O O O O O Hf O O O O O Hf O O Hf O Hf O O O Hf O O Hf Hf O O Nb Nb O O O Mg O O O Nb O O O Mg O O O Nb Nb O O O O Nb", "tags": "1100110000001101000110000111010110110110110000010000101110000101010101111222211212222121212221212122212221121111211212122121111222121111111122121111111111111111111111111", "positions_angstrom": [[0.701, 5.546, 11.978], [2.991, 5.17, 10.478], [2.245, 6.961, 5.926], [9.739, 0.756, 5.14], [9.587, 1.522, 9.537], [7.444, 10.293, 9.752], [4.377, 3.445, 6.708], [8.325, 4.834, 6.488], [2.793, 5.748, 6.855], [3.972, 4.904, 6.076], [1.731, 2.239, 8.778], [9.006, 8.667, 5.468], [4.728, 10.416, 12.299], [3.624, 0.995, 12.836], [6.05, 4.673, 8.716], [8.446, 0.813, 10.502], [5.438, 9.182, 6.544], [8.047, 7.608, 6.265], [8.058, 1.578, 6.911], [1.123, 1.226, 11.089], [3.885, 7.59, 10.595], [2.16, 9.079, 7.677], [0.265, 2.458, 6.716], [9.608, 6.411, 8.499], [4.755, 3.789, 8.268], [7.015, 3.95, 9.799], [3.036, 6.375, 12.779], [0.456, 10.233, 11.191], [3.973, 8.956, 5.869], [8.758, 4.288, 11.79], [6.451, 1.424, 6.788], [7.612, 1.95, 11.302], [2.396, 3.634, 12.587], [10.213, 9.863, 7.347], [10.046, 4.914, 11.048], [0.276, 3.725, 10.244], [1.187, 9.284, 5.269], [5.464, 5.959, 9.463], [6.1, 5.357, 13.298], [9.506, 5.06, 7.601], [9.474, 6.058, 10.053], [2.302, 5.117, 11.987], [5.422, 9.258, 8.187], [1.712, 4.614, 7.327], [3.032, 2.526, 6.594], [6.487, 8.022, 6.138], [5.645, 2.652, 6.076], [3.876, 6.276, 9.657], [9.346, 2.083, 6.05], [3.34, 6.514, 8.167], [2.411, 8.58, 6.141], [6.914, 4.845, 7.335], [4.218, 8.907, 12.74], [8.411, 7.38, 7.874], [0.647, 9.451, 9.813], [2.434, 3.766, 15.105], [0.554, 2.19, 9.896], [0.404, 7.352, 8.27], [8.251, 6.157, 5.551], [1.647, 2.975, 7.349], [6.047, 0.08, 5.985], [4.173, 7.397, 12.186], [5.942, 1.275, 8.321], [7.383, 3.553, 11.322], [10.173, 9.781, 5.726], [5.878, 10.426, 9.266], [8.738, 3.546, 5.567], [4.992, 10.492, 10.65], [0.667, 8.96, 8.291], [6.189, 4.014, 12.345], [1.022, 9.435, 12.466], [6.056, 0.181, 13.193], [6.02, 0.3, 15.961], [2.18, 4.548, 22.328], [9.177, 4.542, 22.334], [0.428, 0.407, 22.036], [0.433, 7.132, 23.429], [7.544, 8.523, 19.782], [5.72, 9.477, 20.168], [7.431, 5.657, 22.049], [9.431, 0.507, 18.204], [7.431, 0.408, 22.043], [5.682, 5.988, 23.86], [0.412, 3.128, 21.845], [3.929, 1.879, 23.429], [9.233, 4.394, 20.237], [2.178, 0.739, 23.846], [2.124, 4.289, 20.169], [5.676, 3.176, 23.813], [5.003, 2.812, 15.74], [2.188, 8.432, 23.792], [3.947, 8.381, 21.841], [0.424, 1.88, 23.428], [0.304, 9.394, 18.014], [3.938, 7.134, 23.428], [9.198, 7.19, 19.915], [9.184, 8.429, 23.806], [6.891, 6.84, 19.029], [2.184, 5.992, 23.852], [2.171, 3.178, 23.795], [5.683, 9.793, 22.324], [0.353, 8.372, 19.746], [9.18, 0.734, 23.854], [3.932, 0.408, 22.034], [5.688, 8.43, 23.804], [7.337, 3.158, 19.634], [2.23, 1.989, 13.84], [5.682, 4.543, 22.337], [2.515, 6.202, 16.165], [3.926, 8.75, 19.437], [3.661, 6.807, 19.341], [3.854, 4.89, 19.24], [5.674, 0.733, 23.852], [6.309, 1.673, 18.773], [2.144, 9.349, 20.167], [7.427, 1.88, 23.436], [5.34, 8.624, 17.732], [9.179, 9.793, 22.327], [5.01, 5.215, 14.493], [9.186, 5.986, 23.858], [3.937, 3.129, 21.848], [2.711, 8.743, 17.494], [3.935, 5.656, 22.044], [1.987, 0.328, 17.311], [0.667, 6.822, 18.33], [5.593, 4.284, 20.12], [10.396, 3.432, 15.389], [9.17, 3.177, 23.812], [7.425, 3.126, 21.851], [2.181, 9.797, 22.321], [9.307, 9.71, 20.159], [0.429, 5.654, 22.043], [6.279, 6.98, 17.15], [9.137, 1.978, 19.546], [0.443, 3.094, 19.724], [3.967, 0.244, 18.276], [1.151, 1.485, 18.796], [7.679, 9.813, 18.159], [9.083, 5.656, 18.586], [8.344, 6.642, 16.945], [0.427, 8.379, 21.843], [7.435, 7.133, 23.435], [8.636, 6.732, 14.949], [7.437, 8.378, 21.846], [7.567, 5.485, 13.953], [1.058, 4.539, 16.316], [10.429, 9.62, 14.047], [6.903, 7.799, 15.317], [7.688, 4.332, 18.154], [0.052, 6.085, 15.746], [6.912, 9.592, 14.588], [2.848, 4.099, 17.559], [5.048, 5.389, 17.339], [2.623, 1.096, 15.627], [4.138, 4.328, 15.951], [9.358, 10.419, 11.538], [7.841, 2.421, 14.314], [8.775, 10.367, 14.72], [6.035, 1.72, 14.481], [0.116, 4.24, 17.991], [8.363, 1.68, 16.892], [9.384, 8.082, 13.72], [5.822, 0.168, 17.771], [1.472, 7.577, 16.777], [0.37, 1.136, 13.892], [5.624, 6.668, 12.454], [0.976, 8.817, 15.359], [0.129, 0.812, 16.537], [9.242, 1.812, 15.271]]}, "structure_after_r2SCAN": {"cell_angstrom": [10.5, 10.5, 29.0], "elements": "O O O O O O Si Si Si O O O Si O Si Si Si Si O O O O O Si O O O Si O O Si O O O Si O O O Si O O Si O O O O O Si Si O Si O O O O O Si O O Si O Si O Si Si Si O O Si O O O O Hf Hf O Hf Hf O O Hf O O O Hf O O O O O O O Hf O Hf O O O O O Hf Hf O O O Hf Hf Hf O Hf O Hf O O O Hf O Hf O O O O O Hf O O O O O Hf O O Hf O Hf O O O Hf O O Hf Hf O O Nb Nb O O O Mg O O O Nb O O O Mg O O O Nb Nb O O O O Nb", "tags": "1100110000001101000110000111010110110110110000010000101110000101010101111222211212222121212221212122212221121111211212122121111222121111111122121111111111111111111111111", "positions_angstrom": [[0.71, 5.619, 11.983], [2.997, 5.272, 10.46], [2.245, 6.961, 5.926], [9.739, 0.756, 5.14], [9.574, 1.665, 9.54], [7.519, 10.31, 9.666], [4.377, 3.445, 6.708], [8.325, 4.834, 6.488], [2.793, 5.748, 6.855], [3.972, 4.904, 6.076], [1.731, 2.239, 8.778], [9.006, 8.667, 5.468], [4.9, 10.436, 12.275], [3.906, 1.13, 12.759], [6.05, 4.673, 8.716], [8.471, 0.85, 10.462], [5.438, 9.182, 6.544], [8.047, 7.608, 6.265], [8.058, 1.578, 6.911], [1.144, 1.27, 11.056], [3.933, 7.666, 10.567], [2.16, 9.079, 7.677], [0.265, 2.458, 6.716], [9.608, 6.411, 8.499], [4.755, 3.789, 8.268], [7.029, 3.962, 9.788], [3.087, 6.468, 12.766], [0.492, 10.274, 11.202], [3.973, 8.956, 5.869], [8.885, 4.145, 11.708], [6.451, 1.424, 6.788], [7.557, 1.93, 11.278], [2.46, 3.75, 12.517], [10.213, 9.863, 7.347], [10.105, 4.928, 11.019], [0.424, 3.819, 10.195], [1.187, 9.284, 5.269], [5.484, 5.978, 9.445], [6.386, 5.545, 13.204], [9.506, 5.06, 7.601], [9.468, 6.063, 10.054], [2.328, 5.239, 11.958], [5.422, 9.258, 8.187], [1.712, 4.614, 7.327], [3.032, 2.526, 6.594], [6.487, 8.022, 6.138], [5.645, 2.652, 6.076], [3.911, 6.343, 9.644], [9.346, 2.083, 6.05], [3.34, 6.514, 8.167], [2.411, 8.58, 6.141], [6.914, 4.845, 7.335], [4.274, 8.983, 12.738], [8.411, 7.38, 7.874], [0.67, 9.459, 9.822], [2.902, 3.838, 14.974], [0.572, 2.251, 9.898], [0.404, 7.352, 8.27], [8.251, 6.157, 5.551], [1.647, 2.975, 7.349], [6.047, 0.08, 5.985], [4.226, 7.483, 12.158], [5.942, 1.275, 8.321], [7.44, 3.548, 11.291], [10.173, 9.781, 5.726], [5.936, 10.418, 9.239], [8.738, 3.546, 5.567], [5.1, 10.466, 10.633], [0.667, 8.96, 8.291], [6.336, 4.123, 12.364], [1.138, 9.591, 12.503], [6.27, 0.124, 13.12], [6.462, 0.312, 15.84], [2.636, 4.53, 22.168], [9.633, 4.524, 22.174], [0.884, 0.389, 21.876], [0.889, 7.114, 23.269], [8.01, 8.522, 19.611], [6.173, 9.458, 19.99], [7.887, 5.639, 21.889], [9.881, 0.489, 18.048], [7.887, 0.39, 21.883], [6.138, 5.97, 23.7], [0.868, 3.11, 21.685], [4.385, 1.861, 23.269], [9.708, 4.378, 20.079], [2.634, 0.721, 23.686], [2.543, 4.244, 20.018], [6.133, 3.158, 23.653], [5.395, 2.844, 15.561], [2.644, 8.414, 23.632], [4.403, 8.363, 21.68], [0.88, 1.862, 23.268], [0.768, 9.398, 17.877], [4.394, 7.116, 23.268], [9.647, 7.188, 19.798], [9.64, 8.411, 23.646], [7.481, 6.825, 18.76], [2.64, 5.974, 23.692], [2.628, 3.16, 23.635], [6.14, 9.775, 22.164], [0.813, 8.339, 19.59], [9.636, 0.716, 23.694], [4.389, 0.39, 21.874], [6.144, 8.412, 23.644], [7.763, 3.065, 19.511], [2.504, 2.13, 13.733], [6.139, 4.525, 22.176], [3.02, 6.171, 16.08], [4.362, 8.69, 19.32], [4.091, 6.761, 19.281], [4.303, 4.846, 19.151], [6.131, 0.715, 23.691], [6.735, 1.599, 18.634], [2.587, 9.353, 20.023], [7.883, 1.862, 23.276], [5.8, 8.558, 17.608], [9.635, 9.775, 22.166], [5.57, 5.455, 14.614], [9.642, 5.968, 23.698], [4.393, 3.111, 21.687], [3.182, 8.659, 17.46], [4.391, 5.638, 21.884], [2.411, 0.243, 17.105], [1.056, 6.825, 18.148], [6.058, 4.254, 19.998], [10.875, 3.456, 15.273], [9.627, 3.159, 23.651], [7.881, 3.108, 21.69], [2.638, 9.779, 22.16], [9.762, 9.69, 19.988], [0.886, 5.636, 21.883], [6.695, 6.907, 16.931], [9.579, 1.922, 19.442], [0.843, 3.096, 19.544], [4.363, 0.229, 18.059], [1.441, 1.497, 18.408], [8.146, 9.794, 17.98], [9.424, 5.655, 18.461], [8.702, 6.327, 16.648], [0.883, 8.361, 21.683], [7.892, 7.115, 23.275], [9.073, 6.73, 14.753], [7.893, 8.36, 21.685], [7.932, 5.804, 13.51], [1.513, 4.579, 16.212], [10.852, 9.887, 14.273], [7.371, 7.834, 15.217], [8.095, 4.252, 18.072], [0.561, 6.123, 15.57], [7.332, 9.596, 14.424], [3.278, 4.065, 17.45], [5.466, 5.339, 17.336], [2.911, 1.165, 15.487], [4.566, 4.363, 15.877], [9.387, 10.46, 11.469], [8.108, 2.624, 14.26], [9.034, 10.609, 14.484], [6.373, 1.711, 14.335], [0.527, 4.269, 17.849], [8.919, 1.813, 16.823], [9.835, 8.32, 13.981], [6.233, 0.107, 17.628], [1.954, 7.569, 16.618], [0.634, 1.355, 13.742], [5.677, 6.751, 12.384], [1.672, 8.873, 15.265], [0.407, 0.479, 16.118], [9.549, 1.971, 15.101]]}, "run_times": ["melt and quench of 2 cells with the learned potential PET-MAD, 64 runs (169 atoms): 3,470 to 7,090 s each on 4 vCPUs (AMD EPYC, Intel Xeon).", "r²SCAN relaxation, 128 runs (169 atoms): 114 to 1,054 s each on 16 vCPUs (AMD EPYC, Intel Xeon).", "HSE06 single point, 4 runs (169 atoms): 475 to 845 s each on 16 vCPUs (AMD EPYC, Intel Xeon)."]}